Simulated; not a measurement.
{"step": "Al(EtCp)* → Al* + (EtCp)*", "abbreviations": {"EtCp": "ethylcyclopentadienyl, C7H9"}, "face": "RuAl(100)", "about": "Part of a network of reactions for the thermal atomic layer deposition of RuAl on itself. The slab was cut from the crystal at rev-vdW-DF2's lattice (a = 2.993 Å), and is 8.8 Å thick, with its lowest 57% of atoms held and Al outermost. In rev-vdW-DF2 it had the lowest surface energy of 8 endings of 5 low-index faces that aren't polar, each in its smallest cell, at chemical potentials midway between those of the film's equilibria with its two neighbouring solids. In rev-vdW-DF2's tests of this slab with Cl, CO and an adatom, a finer k-mesh than the energies' moved an energy of adsorption by up to 0.02 eV (0.9%), a wider cell (where the site was the same) by 0.02 eV (0.9%), and more held layers by 0.02 eV (1.2%), where the percentages are of those energies' mean size.", "method": "Plane-wave PAW DFT in our DFT code. rev-vdW-DF2 made the structures and vibrations, from starts that learned potentials proposed, and r²SCAN+rVV10, optB88-vdW and RPBE are single points on those structures. optB88-vdW is close kin to rev-vdW-DF2, so their agreement shows little, and RPBE has no dispersion, so it binds large fragments too weakly. A star marks what is adsorbed. Each fragment is alone in its cell on a clean face, where a film that grows is crowded and rough. Energies are electronic, with no zero-point energy unless they say so. The slab is Al48Ru36, with its lowest 48 atoms held, in a cell of 1.07 nm² by 27.5 Å, with a dipole correction. Its k-mesh is 2×2 shifted for structures and 3×3 for energies, which are extrapolated from a Gaussian smearing of 0.2 eV. Each energy had a search for lower electronic states. rev-vdW-DF2's also tested for a magnet, and the other methods have spin only where it found one. Wavenumbers are with the slab held still, so by the reduced mass the stretch of a bond to one of its atoms is too low, by up to about half where that atom is much the lighter. Reactants and products are each at their lowest found, and apart, from runs that aren't among those timed here. Free molecules and solids were relaxed in rev-vdW-DF2 too, in cells and meshes of their own, and each method has one cutoff for them and the slab. Atoms count as bonded within 1.22 times the sum of their covalent radii plus 0.1 Å, and hollows of different stacking aren't told apart.", "search": "The learned potential PET-MAD began 32 scans, and refined the lowest, which it also tried at 24 other places. Another learned potential climbed from 32 copies of the lowest tops. DFT tried 3 of the lowest paths, and a lower one may exist. Moves between sites and conformers are taken to be faster than the step. One calculator jumped between all these structures, which is the likely cause of any warning on its trajectory's energy.", "known_errors": ["Against 15 barriers of small molecules on Ru, Rh, Ir and NiAl, derived from measurements (three are those of functionals that match molecular beams, one of them RPBE), the mean absolute error was 0.41 eV (46% of the mean size) in rev-vdW-DF2, 0.50 (55%) in r²SCAN+rVV10, 0.35 (39%) in optB88-vdW and 0.16 (18%) in RPBE. On average rev-vdW-DF2 put the 7 from the gas 0.56 eV (77%) too low, the 5 splittings on the surface 0.29 eV (31%) too low and the 3 recombinations 0.28 eV (22%) too high. In rev-vdW-DF2, 29 differences between them of over 0.2 eV (0.87 on average) were 58% off, and 86% had the right sign. So rev-vdW-DF2 missed our pass mark (0.2 eV and 25%, with differences under 50% off and 85% right in sign). RPBE met it. Trends between faces are barely tested. No measured case had a halogen, a precursor or a large ligand, or was on Mo or a silicide.", "In all 26 whole reactions that were checked against tabulated enthalpies (of metal halides, carbonyls and RuO₄), all four methods put the way from the gaseous precursor to the film too far uphill, by a mean 1.6 to 1.9 eV a molecule (47% to 57% of the mean size). Their spread doesn't show this error, and how it's shared among the steps is unknown.", "A random 162 steps were searched again on PET-MAD alone, about three times as hard and from another seed. In rev-vdW-DF2 its top was over 0.1 eV lower (about 14% of a typical barrier) in 24, and that much higher in 11. Only 10 of the lower ones were converged saddles that lead to the products, and those were at most 0.5 eV lower.", "As a test of the program alone, VASP made r²SCAN+rVV10 single points on the same structures for 1099 steps of smaller fragments without spin. Its barriers differed from our DFT code's by a mean 0.004 eV (0.6% of their mean size), and by at most 0.03."], "outcome": "The top is a saddle that was converged on DFT's forces, with a negative curvature along its mode. DFT relaxations from its two sides gave the structures before and after it. Those could stop at 0.05 eV/Å, so either may be a shelf and no true minimum. It's the highest point of a path of several stages, not all of which DFT followed.", "top_above_the_reactants_eV": {"rev-vdW-DF2": 0.27, "r²SCAN+rVV10": 0.87, "optB88-vdW": 0.23, "RPBE": 0.7, "range": "0.64 eV, 124% of their mean size (0.64 eV without RPBE)"}, "top_above_the_free_molecule_eV": {"rev-vdW-DF2": -0.72, "r²SCAN+rVV10": -0.42, "optB88-vdW": -0.8, "RPBE": 0.56, "range": "1.36 eV, 218% of their mean size (0.38 eV without RPBE)", "signs": "differ, but only by RPBE's"}, "reaction_energy_eV": {"rev-vdW-DF2": -0.33, "r²SCAN+rVV10": 0.05, "optB88-vdW": -0.35, "RPBE": -0.23, "range": "0.40 eV, 167% of their mean size (0.40 eV without RPBE)", "signs": "differ"}, "rates": {"about": "By transition-state theory, at kT/h over the highest in free energy of the top and the two sides, with no tunnelling, diffusion or count of equivalent paths. Where two fragments meet, a constant is per site, and is to be multiplied by both coverages. The adsorbate's atoms vibrate harmonically on a rigid slab, with imaginary modes and those under 50 cm⁻¹ raised to that, which understates the entropy of what is loosely bound.", "°C": [200, 300, 400], "forward": {"rev-vdW-DF2_zero_point_change_to_the_top_eV": -0.12, "rev-vdW-DF2_prefactor_over_the_top_at_300_°C_per_s": "3.5e+11", "log10_rate_constant_per_s": {"rev-vdW-DF2": [9.9, 10.2, 10.4], "r²SCAN+rVV10": [3.5, 4.9, 5.9], "optB88-vdW": [10.3, 10.6, 10.7], "RPBE": [5.4, 6.4, 7.2], "range": [6.8, 5.7, 4.8], "range_without_RPBE": [6.8, 5.7, 4.8]}}, "backward": {"rev-vdW-DF2_zero_point_change_to_the_top_eV": -0.06, "rev-vdW-DF2_prefactor_over_the_top_at_300_°C_per_s": "2.3e+11", "log10_rate_constant_per_s": {"rev-vdW-DF2": [5.6, 6.6, 7.3], "r²SCAN+rVV10": [3.2, 4.6, 5.6], "optB88-vdW": [5.9, 6.8, 7.5], "RPBE": [2.1, 3.7, 4.9], "range": [3.8, 3.1, 2.6], "range_without_RPBE": [2.7, 2.2, 1.9]}}, "from_the_gas": {"about": "Of an ideal gas that is trapped at every collision, and then either leaves or takes this step, on 15 sites a nm².", "collisions_per_site_and_s_at_10_Pa": [7400.0, 6700.0, 6200.0], "log10_chance_per_collision": {"rev-vdW-DF2": [0.0, -0.1, -0.6], "r²SCAN+rVV10": [-1.4, -2.1, -2.7], "optB88-vdW": [0.0, 0.0, -0.2], "RPBE": [-11.8, -10.7, -10.0], "range": [11.8, 10.7, 9.8], "range_without_RPBE": [1.4, 2.1, 2.5]}}}, "in_rev-vdW-DF2": {"apart": {"Al(EtCp)*": "Al to 4 Al and 1 Ru", "Al*": "Al to 4 Al", "(EtCp)*": "C to 1 Al"}, "along_the_path": {"before": {"eV_against_the_top_on_the_structures_mesh": -0.17, "parting_Al1–C10_Å": 2.27, "bonded": "Al to 4 Al and 1 Ru; C to 1 Al (×3)"}, "top": {"eV_against_the_top_on_the_structures_mesh": 0.0, "parting_Al1–C10_Å": 2.86, "bonded": "Al to 2 Al; C to 1 Al (×3)"}, "after": {"eV_against_the_top_on_the_structures_mesh": -0.38, "parting_Al1–C10_Å": 4.91, "bonded": "Al to 4 Al; C to 1 Al (×4)"}}, "at_the_top": {"bonds_to_the_slab_Å": {"Al1–Al(s)": [2.6, 2.62], "C10–Al(s)": [2.1], "C12–Al(s)": [2.07], "C14–Al(s)": [2.07]}, "own_bonds_Å": {"C2–C6": 1.53, "C6–C9": 1.5, "C9–C10": 1.49, "C10–C12": 1.57, "C12–C14": 1.58, "C9–C16": 1.38, "C14–C16": 1.48}, "bader_charge_e": -2.06, "bader_charges_e": {"Al1": 0.07, "C2": 0.02, "C6": 0.04, "C9": -0.11, "C10": -0.6, "C12": -0.62, "C14": -0.55, "C16": -0.21}, "work_function_eV": {"clean": 3.36, "with_it": 3.76}, "largest_move_of_a_slab_atom_Å": 0.26, "wavenumbers_cm-1": "57i 62 83 116 147 154 174 194 204 230 292 320 401 434 515 529 596 691 739 762 801 842 847 889 929 968 983 1000 1038 1055 1112 1149 1199 1206 1235 1249 1331 1360 1400 1441 1450 1514 2809 2849 2875 2902 2917 2927 2989 3009 3062", "structure_Å": "Al1 0.00 0.00 1.98; C2 -2.90 5.75 3.52; H3 -3.62 5.43 4.29; H4 -3.48 6.13 2.66; H5 -2.33 6.60 3.93; C6 -1.96 4.62 3.12; H7 -1.38 4.28 4.00; H8 -1.19 4.99 2.41; C9 -2.61 3.40 2.55; C10 -1.82 2.20 2.17; H11 -1.01 2.04 2.91; C12 -2.85 1.01 2.09; H13 -2.77 0.38 2.99; C14 -4.26 1.73 2.09; H15 -4.98 1.26 2.78; C16 -3.96 3.13 2.45; H17 -4.73 3.85 2.74; Al(s) 1.56 0.90 0.08; Al(s) -0.21 -1.74 0.06; Al(s) -1.05 2.47 0.23; Al(s) -2.66 0.07 0.25; Al(s) -5.07 1.67 0.18"}}, "notes": ["No barrier was sought between the gas and its adsorbed state."], "run_times": ["a search for a fragment's poses with the learned potential PET-MAD (101 atoms): 624 s on 16 vCPUs (AMD EPYC).", "a search for a step's saddles with the learned potential PET-MAD (101 atoms): 2,711 s on 16 vCPUs (AMD EPYC).", "rev-vdW-DF2 search for a saddle and its ends in our DFT code, with the learned potential PET-MAD choosing the steps, 2 runs (101 atoms): 333 to 1,221 s each on 16 vCPUs (AMD EPYC).", "rev-vdW-DF2 relaxation of a slab in our DFT code (84 atoms): 28 s on 16 vCPUs (AMD EPYC).", "rev-vdW-DF2 single point on a slab in our DFT code, with a search for lower electronic states, 3 runs (84 to 101 atoms): 16 to 246 s each on 16 vCPUs (AMD EPYC).", "r²SCAN+rVV10 single point on a slab in our DFT code, with a search for lower electronic states, 2 runs (84 to 101 atoms): 105 to 151 s each on 16 vCPUs (AMD EPYC).", "optB88-vdW single point on a slab in our DFT code, with a search for lower electronic states, 2 runs (84 to 101 atoms): 30 to 55 s each on 16 vCPUs (AMD EPYC).", "RPBE single point on a slab in our DFT code, with a search for lower electronic states, 2 runs (84 to 101 atoms): 25 to 44 s each on 16 vCPUs (AMD EPYC).", "searches for saddles and their ends with a learned potential, and not DFT (101 atoms): 28 s on one shared H100.", "rev-vdW-DF2 force constants of an adsorbate by finite differences in our DFT code, 3 runs (101 atoms): 374 to 848 s each on 16 vCPUs (AMD EPYC)."]}